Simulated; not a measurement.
{"formula": "YScO3", "space_group": "R-3", "property": "surface energy and band edges", "of": {"face": "(1 0 -1 1)", "termination": "O, with Sc at 0.50 Å beneath it as cut"}, "method": {"name": "r²SCAN on a slab, with HSE06 for the band edges that are marked so", "program": "dft", "known_error": "In our tests on ten faces, ionisation energies were on average 0.4 eV off in HSE06 and 0.8 in r²SCAN, and up to 1.1 and 1.7 too low (MgO), and seven faces' affinities 0.3 and 0.4 eV off on average, and up to 0.9 and 1.2; the surface energy is untested."}, "notes": ["The band edges are the crystal's own, and leave out the face's states in the gap.", "The cut breaks 14.0 Sc–O (2.09 to 2.19 Å) and 7.0 Y–O (2.36 Å) bonds per nm², for the two new faces together.", "The slab is bare and stoichiometric. A learned potential (PET-OMat) chose its cut and starting positions, from which r²SCAN relaxed it, with its middle held. A reconstruction may have been missed.", "The remaining notes are on the crystal's structure and ground state.", "The gap in r²SCAN is typically 20 to 30% too narrow, by our tests."], "caution": "Some of these results are doubtful; see the notes after them.", "values": {"surface_energy_J_per_m2": 1.57, "ionisation_energy_eV": 6.0, "electron_affinity_eV": 0.99, "ionisation_energy_hse06_eV": 6.67, "electron_affinity_hse06_eV": 0.46, "gap_at_face_eV": 4.51, "filled_surface_states_above_valence_top_eV": 0.23, "empty_surface_states_below_conduction_bottom_eV": 0.26, "tensile_surface_stress_averaged_over_directions_N_per_m": -1.0, "outer_atoms_move_out_from_slab_middle_A": {"O": -0.82}}, "structure": {"cell": {"a": 5.542, "c": 14.709}, "sites": [["Y", "6c", 0, 0, 0.1376], ["Sc", "6c", 0, 0, 0.3521], ["O", "18f", 0.0211, 0.3056, 0.253]], "relaxed_in": "r²SCAN", "starting_structure": "a calculated one from the Open Quantum Materials Database", "slab": {"atoms": 50, "thickness_A": 22.8, "surface_cell": {"a": 5.54, "b": 5.85, "gamma": 118.2}}}, "ground_state": {"method": "r²SCAN", "program": "dft", "energy_above_hull_meV_per_atom": 61, "magnetic_order": "none"}, "notes_on_the_results": {"notes": ["Relaxing moves O atoms by up to 1.2 Å, so the values are of a face that has rearranged, and may no longer end as it was cut.", "The lowest of the face's empty states lies only 1.25 eV under the vacuum level, and so may reach well outside the face.", "The remaining notes are on the crystal's structure and ground state.", "Another structure of this formula, one from the Materials Project in space group Pnma, lies 46 meV per atom below the crystal."]}, "run_times": {"this_property": ["The learned potential PET-OMat, first guess at the structure, which DFT may not use (10 atoms): 11 s on 4 vCPUs (AMD EPYC).", "The learned potential PET-OMat, screening and relaxations of candidate slabs, 3 runs (at most 128 atoms): from 28 s (1 face) to 4.5 min (14 faces) on 16 vCPUs, summing to 6.0 min.", "r²SCAN relaxation in a fixed cell, 8 runs (9 k-points, cell with vacuum): from 10 s (30 atoms, 6 steps) to 23 s (50 atoms, 7 steps) on 16 vCPUs, summing to 2.1 min.", "r²SCAN single point, 6 runs (16 k-points, cell with vacuum): from 10 s to 28 s (both of those: 50 atoms) on 16 vCPUs (AMD EPYC), summing to 94 s.", "r²SCAN single point, 9 runs: from 9 s (10 atoms, 80 k-points) to 20 s (30 atoms, 16 k-points, cell with vacuum) on 4 vCPUs (AMD EPYC), summing to 2.2 min.", "r²SCAN single point with band energies, 4 runs (50 atoms, 16 k-points, cell with vacuum): from 19 s (bands at 14 k-points) to 53 s (bands at 38 k-points) on 16 vCPUs (AMD EPYC), summing to 2.4 min.", "r²SCAN single point with band energies, 2 runs (10 atoms, bands at 1 k-point): 5 s (50 k-points) and 6 s (4×4×4 k-mesh) on 4 vCPUs (AMD EPYC).", "HSE06 single point with band energies (10 atoms, 50 k-points, bands at 3 k-points): 13 s on 16 vCPUs (AMD EPYC).", "HSE06 single point, 4 runs (30 atoms, 9 k-points, cell with vacuum): 25 to 32 s each on 16 vCPUs (AMD EPYC), summing to 1.9 min.", "Together these used 3.9 vCPU-hours.", "These runs were for 4 cuts of its faces together."]}}